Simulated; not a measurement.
{"formula": "Ti3Al", "space_group": "Pmmn", "property": "dilute substitutional solute", "of": {"solute": "Sn"}, "method": {"name": "r²SCAN supercell, relaxed in a fixed cell and corrected for its strain", "program": "dft", "known_error": "In pure non-magnetic metals, plain r²SCAN missed 22 measured heats of solution by 0.13 eV on average and up to 0.5, 32 changes of volume by 0.6 Å³ and up to 3.8, with transition metals' the worst, and 18 bindings with a vacancy by 0.07 eV and up to 0.2, and all three heats at saturation were 0.3 to 0.7 eV too high; no compound was checked; no magnet was checked in this functional."}, "notes": ["One atom of Sn took the place of one of Al or Ti in an antiferromagnetic supercell of 64 atoms that repeats every 10.8 Å, and the atoms were relaxed in the fixed cell. Each of three unlike sites was calculated.", "An element's sites are numbered in the order in which the structure lists them."], "caution": "The crystal's structure or ground state is in some doubt; see the notes after the results.", "values": {"replaces": "Al", "heat_of_solution_from_its_element_eV": -1.24, "chemical_potential_of_the_replaced_atom_for_that_heat_from_its_element_eV": -1.13, "heat_of_solution_at_saturation_eV": 0.08, "change_of_volume_Å3_per_solute_atom": 5.3}, "structure": {"origin_choice": 2, "cell": {"a": 4.642, "b": 5.589, "c": 5.149}, "sites": [["Ti", "2a", 0.25, 0.25, 0.1387], ["Ti", "4e", 0.25, 0.0024, 0.6524], ["Al", "2b", 0.25, 0.75, 0.1644]], "relaxed_in": "r²SCAN", "starting_structure": "a calculated one from the Open Quantum Materials Database"}, "ground_state": {"method": "r²SCAN", "program": "dft", "energy_above_hull_meV_per_atom": 13, "magnetic_order": "antiferromagnetic"}, "notes_on_the_results": {"notes": ["Its heat of solution on Al is −1.24 eV, counted from grey Sn (space group Fd-3m), so dissolving it gives off heat. That is for the growth of the host that favours the solute most, with a chemical potential, counted from the element at 0 K, of −1.13 eV for Al, in equilibrium with elemental Ti. The heat would be −0.28 eV on Ti2 and 0.03 eV on Ti1, in the growth that favours each. So those differences needn't be site preferences. The Sn prefers the site of Al to that of Ti2 by 1.08 eV where the host is grown poorest in Al, and the site of Al to that of Ti2 by 0.63 eV where it is poorest in Ti. At saturation the heat on Al is 0.08 eV, with chemical potentials, counted from the elements at 0 K, of −1.32 eV for Sn and −1.13 eV for Al, in equilibrium with solid Ti₃Sn from the Materials Project. The higher the heat at saturation, the less dissolves. r²SCAN puts grey tin about 0.1 eV too low beside the metal, which raises a heat that is counted from it.", "With the Sn on Al, relaxing moves the nearest atoms: 12 Ti by 0.05 Å outwards on average. The Sn ends 0.03 Å off the site, and as nearest neighbours has 12 Ti at 2.84 to 3.03 Å. By the cell's stress and the host's bulk modulus, each atom of Sn would swell the crystal by 5.3 Å³, or 32% of a mean atom's volume. The Sn has next to no moment.", "On Ti2 the Sn would change the volume by +2.9 Å³, and has 8 Ti at 2.81 to 3.04 Å and 4 Al at 2.93 to 3.04 Å. On Ti1 it would change the volume by +4.9 Å³, and has 4 Al at 2.85 to 2.89 Å and 8 Ti at 2.95 Å.", "No site between the atoms was calculated. Each cell was relaxed again after the Sn had been pushed 0.3 Å off its place, so that no symmetry could hold it. That gained no more than 0.02 eV. A lower form may still have been missed. Zero-point motion and the entropy of vibrations are left out.", "The remaining notes are on the crystal's structure and ground state.", "The crystal lies 13 meV per atom above another structure of this formula, one from the Materials Project in space group P6_3/mmc.", "DFT often gives a metal weak moments that the real one lacks, so this one's may not be real."]}, "run_times": {"this_property": ["Choice of a supercell: 2 s on 16 vCPUs (Intel Xeon).", "r²SCAN single point, 6 runs (spin-polarised): from 41 s (8 atoms, 1,512 k-points) to 12 min (64 atoms, 189 k-points) on 16 vCPUs, summing to 33 min.", "r²SCAN relaxation in a fixed cell, 9 runs (64 atoms, 16 k-points, spin-polarised): from 89 s (4 steps) to 4.8 min (5 steps) on 16 vCPUs, summing to 26 min.", "Together these used 16 vCPU-hours.", "Its runs, timed or not, include those on the perfect crystal, but not any shared ones behind its elements' energies and its competing phases."]}}